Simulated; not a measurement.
{"formula": "Sr2TiO3F2", "space_group": "P4/nmm", "property": "quasiparticle band gap", "method": {"name": "G₀W₀ from r²SCAN with the DFT code's correction for the incomplete basis, without phonons or spin–orbit coupling, but for the values that name the coupling", "program": "The DFT code, with the basis correction from", "known_error": "In our tests on 28 compounds of Ti, V or Cr, G₀W₀ from r²SCAN with the basis correction and the self-energy's diagonal alone missed 9 measured band gaps by 0.3 eV on average (by 6% in the median) and by 0.9 at worst, and was too wide in 7 and too narrow in 2. It lay from 0.27 eV below to 2.61 eV above the 19 measured optical gaps, which excitons can lower, and differed from them by 32% in the median. Spin–orbit coupling was included in 24 of those tests."}, "notes": ["For the gap with spin–orbit coupling, each band edge is moved as the coupling moves it in r²SCAN.", "Excitons absorb light below this gap: by some tens of meV in a covalent semiconductor, by up to several tenths of an eV in an oxide, and by 1 to 4 eV where molecular ions or separate groups, such as NO₂⁻ or VO₄³⁻, hold them."], "structure": {"origin_choice": 2, "cell": {"a": 3.778, "c": 15.694}, "sites": [["Sr", "2c", 0.25, 0.25, 0.0967], ["Sr", "2c", 0.25, 0.25, 0.3966], ["Ti", "2c", 0.25, 0.25, 0.7372], ["O", "2c", 0.25, 0.25, 0.8484], ["O", "4f", 0.75, 0.25, 0.2948], ["F", "2a", 0.75, 0.25, 0], ["F", "2c", 0.25, 0.25, 0.5566]], "relaxed_in": "r²SCAN", "starting_structure": "a calculated one from the Materials Cloud three-dimensional crystals database, as copied in the data set Massive Atomic Diversity"}, "values": {"band_gap_eV": 4.42, "gap_type": "indirect", "valence_top_at": "M", "conduction_bottom_at": "Z", "least_direct_gap_eV": 5.17, "least_direct_gap_at": "Z", "numerical_error_eV": 0.26, "quasiparticle_weight_at_valence_top": 0.75, "quasiparticle_weight_at_conduction_bottom": 0.76, "gap_between_the_same_states_in_r²SCAN_eV": 2.72, "gap_between_the_same_states_with_bare_exchange_eV": 15.5, "band_gap_with_spin_orbit_eV": 4.42, "least_direct_gap_with_spin_orbit_eV": 5.15}, "measured": ["Measured: band gap 3.36 eV (powder, 295 K, diffuse reflectance)."], "ground_state": {"method": "r²SCAN", "program": "dft", "energy_above_hull_meV_per_atom": 75, "band_gap_eV": 2.72, "magnetic_order": "none"}, "notes_on_the_results": {"notes": ["On 36 k-points, with the screening and the empty bands cut off at 100 eV, G₀W₀'s gap is an unconverged 4.49 eV between the final edge states. Extrapolating the mesh, from 16 and 36 points, changes that by −0.04 eV. The DFT code's own correction for the incomplete basis, taken from two further runs on that finer mesh, one without it and one with it and with the program's own choice of bands and screening cutoff, changes it by −0.03 eV. An edge lies between the mesh's points, where the correction is interpolated. The numerical error is about ±0.26 eV, mostly from the basis. The basis's share of that error isn't measured for this crystal, but is taken as 40% of the correction, and at least 0.25 eV.", "The compact d levels of Ti converge very slowly with the basis in GW, so where they form a band edge, the gap rests on the DFT code's correction for that basis, and may be off by a few tenths of an eV. Its accuracy isn't established for Ti, where the error may be larger.", "Spin–orbit coupling changes r²SCAN's gap by under 0.02 eV.", "As is usual, this G₀W₀ takes only the self-energy's diagonal, and linearises the quasiparticle equation. The weights Z are from the runs without the basis correction.", "The DFT code gives the quasiparticle levels and their correction for the basis, and our own scripts extrapolate them in k-points and interpolate them onto a denser mesh of k-points."]}, "run_times": {"this_property": ["G₀W₀@r²SCAN quasiparticle energies with their ground state (16 atoms, 16 k-points, 573 bands, 100 eV screening cutoff): 38 s on 4 vCPUs (AMD EPYC).", "G₀W₀@r²SCAN quasiparticle energies with their ground state (16 atoms, 36 k-points, 573 bands, 100 eV screening cutoff): 24 s on 16 vCPUs (AMD EPYC).", "r²SCAN single point with band energies, 2 runs (16 atoms, 36 k-points): 8 s (bands at 1 k-point) and 10 s (bands at 7 k-points) on 4 vCPUs (AMD EPYC).", "G₀W₀@r²SCAN quasiparticle energies without the basis correction, with their ground state (16 atoms, 36 k-points, 573 bands, 100 eV screening cutoff): 55 s on 4 vCPUs (Intel Xeon).", "G₀W₀@r²SCAN quasiparticle energies with the basis correction, with their ground state (16 atoms, 36 k-points, 379 bands, 100 eV screening cutoff): 53 s on 4 vCPUs (Intel Xeon).", "r²SCAN+SOC single point with band energies (16 atoms, 36 k-points, with a search for the band edges over many further k-points): 15 s on 16 vCPUs (AMD EPYC).", "Together these used 21 vCPU-minutes."]}}